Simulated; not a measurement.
{"formula": "Sc2AuSi3", "space_group": "Fmmm", "property": "plasma frequency and Fermi velocity", "method": {"name": "r²SCAN", "program": "The DFT code and BoltzTraP2 26.3.1", "known_error": "In our tests on 28 metals, its plasma frequencies missed the measured ones by 13% in the median and were mostly too high, most of all in the magnets Fe and FeSn, at 1.7 and 2.6 times the measured."}, "notes": ["BoltzTraP2 interpolated the bands from 3263 irreducible k-points. The sums over the Fermi surface are at 300 K, without spin–orbit coupling. The plasma frequency is Drude's, unscreened. All electrons are taken to have one mean free path λ, which isn't calculated. Correlations that make electrons heavier are left out."], "structure": {"cell": {"a": 7.619, "b": 8.007, "c": 13.919}, "sites": [["Sc", "8f", 0.25, 0.25, 0.25], ["Sc", "8g", 0.2412, 0, 0], ["Au", "8i", 0, 0, 0.3329], ["Si", "8i", 0, 0, 0.1635], ["Si", "16m", 0, 0.2467, 0.0819]], "relaxed_in": "r²SCAN", "starting_structure": "a calculated one from the Alexandria database"}, "values": {"plasma_frequency_eV": 2.77, "rms_fermi_velocity_1e5_m_per_s": 3.94, "resistivity_times_mean_free_path_1e-16_ohm_m2": 27.2, "lowest_plasma_frequency_eV": 2.54, "highest_plasma_frequency_eV": 2.91, "resistivity_times_mean_free_path_along_best_axis_1e-16_ohm_m2": 24.4, "resistivity_times_mean_free_path_along_worst_axis_1e-16_ohm_m2": 31.5}, "ground_state": {"method": "r²SCAN", "program": "dft", "energy_above_hull_meV_per_atom": 39, "magnetic_order": "none"}, "notes_on_the_results": {"notes": ["The plasma frequency is 2.91 eV along c, 2.83 along b and 2.54 along a, with a root mean square of 2.77. On their own k-mesh, these sums have 0.33 states per eV and atom at the Fermi level.", "The resistivity times λ is 24.4 × 10⁻¹⁶ Ω m² along b, 26.6 along c and 31.5 along a, with a harmonic mean of 27.2."]}, "run_times": {"this_property": ["r²SCAN single point with band energies, 10 runs (12 atoms, 200 k-points): from 10 s (bands at 71 k-points) to 43 s (bands at 1,631 k-points) on 16 vCPUs (AMD EPYC), summing to 4.3 min.", "BoltzTraP2, band interpolation and Boltzmann transport, 4 runs (12 atoms, 5 bands): from 3 s (71 irreducible k-points) to 8 s (1,174 irreducible k-points) on 4 vCPUs (AMD EPYC), summing to 18 s.", "BoltzTraP2, band interpolation and Boltzmann transport (12 atoms, 5 bands, 3,263 irreducible k-points): 53 s on 32 vCPUs (AMD EPYC).", "Together these used 99 vCPU-minutes."]}}